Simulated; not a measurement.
{"formula": "Li3TaO4", "space_group": "P2/c", "property": "spin–orbit splittings at the band edges", "method": {"name": "r²SCAN with spin–orbit coupling", "program": "dft", "known_error": "In our tests on 11 semiconductors with no atom heavier than tellurium, r²SCAN's split-off energies were typically 5% under the measured ones (in Carrier and Wei, arXiv:cond-mat/0403409), while its gaps are usually too narrow, and its spin splittings have had only one test against measurement (Sakano et al., arXiv:1205.3005)."}, "notes": ["The bands, and so the gap, were made self-consistent with spin–orbit coupling, with no atom moved.", "The crystal has an inversion, which with time reversal keeps every level twofold, so no band's spins are split.", "Coordinates of k are in the reciprocal axes of the conventional cell.", "The remaining notes are on the crystal's structure and ground state.", "In a wide-gap oxide of Ti, V, Nb, Ta, Mo or W, the gap in r²SCAN is typically 0 to 15% below the measured edge of absorption, by our tests."], "structure": {"cell": {"a": 6.007, "b": 5.983, "c": 12.771, "beta": 103.52}, "sites": [["Li", "2e", 0, 0.109, 0.25], ["Li", "2e", 0, 0.6668, 0.25], ["Li", "2f", 0.5, 0.6199, 0.25], ["Li", "4g", 0.1249, 0.1253, 0.5828], ["Li", "4g", 0.1739, 0.3767, 0.0915], ["Li", "4g", 0.3248, 0.125, 0.9245], ["Ta", "2f", 0.5, 0.0903, 0.25], ["Ta", "4g", 0.3008, 0.3773, 0.4164], ["O", "4g", 0.0928, 0.386, 0.9119], ["O", "4g", 0.0964, 0.1393, 0.4207], ["O", "4g", 0.2595, 0.1136, 0.7451], ["O", "4g", 0.2711, 0.3612, 0.2583], ["O", "4g", 0.4291, 0.3878, 0.5746], ["O", "4g", 0.4352, 0.1413, 0.0919]], "relaxed_in": "r²SCAN", "starting_structure": "a calculated one from the Materials Project"}, "values": {"r²SCAN_gap_without_the_coupling_eV": 5.13, "r²SCAN_gap_with_the_coupling_eV": 5.08, "valence_top_at": "near k = (0.42, 0, −0.08)", "conduction_bottom_at": "near k = (0.04, 0, 0.33)", "valence_spin_splitting_meV": 0, "valence_spin_splitting_coefficient_α_eV_Å": 0, "conduction_spin_splitting_meV": 0, "conduction_spin_splitting_coefficient_α_eV_Å": 0}, "measured": ["Measured on Li3TaO4 (alloy, Fm-3m): band gap 4.65 eV."], "ground_state": {"method": "r²SCAN", "program": "dft", "energy_above_hull_meV_per_atom": 0, "magnetic_order": "none"}, "notes_on_the_results": {"notes": ["Without the coupling, neither edge is a threefold level that lies clear of the other bands, so no split-off energy is given."]}, "run_times": {"this_property": ["r²SCAN+SOC single point with band energies (48 atoms, 24 k-points, with a search for the band edges over many further k-points): 30 s on 16 vCPUs (AMD EPYC)."]}}